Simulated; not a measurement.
{"reaction": "SiH2I2 + HF → SiH2FI + HI", "what": "Exchange of I in diiodosilane with HF, in the gas", "about": "Each species is calculated as one uncharged molecule in vacuum, in its lowest form found, whatever its form in a real solid, liquid or vapour. Molecules are chosen to fill series, and some have never been made.", "series": ["Exchange of X in SiH2X2 with HF, in the gas", "Exchange of I in SiH2I2 with a co-reactant, in the gas"], "method": {"program": "The DFT code, in Gaussian basis sets, with all electrons and scalar relativity (X2C).", "structures": "Shapes, conformers and spins were searched with the learned potential OrbMol-v2. The lowest few of each spin were then relaxed in PBE0-D3(BJ), which also gave the harmonic vibrations. That used x2c-TZVPPall on C and H, and the energies' basis on other atoms.", "energies": "Single points on those structures, each with a search for lower electronic states, in x2c-TZVPPall (quadruple zeta from K on) with added diffuse functions, and with no counterpoise correction. Open shells are unrestricted, and so is a singlet where that lowers it. Each species has the spin that is lowest in ωB97M-V, which is the main method. ωB97M(2) is a double hybrid.", "CCSD(T)": "On restricted Hartree–Fock orbitals, in x2c-TZVPPall, plus MP2's change on going to x2c-QZVPPall with added diffuse functions. Hf to Hg instead have cc-pwCVTZ-PP and cc-pwCVQZ-PP, with core potentials. The valence is correlated, with any shells just under it, and the rest is frozen. It isn't extrapolated to a complete basis.", "thermal_terms": "An ideal gas at 1 bar, of rigid rotors with PBE0-D3(BJ)'s unscaled harmonic vibrations. The entropy of modes under about 100 cm⁻¹ is damped by Grimme's formula. Only one conformer counts, so entropies and free energies of floppy molecules are rough. All the methods share these terms, and the spin–orbit shift.", "charges_and_bond_orders": "Intrinsic charges and spin populations come from the DFT code's own form of intrinsic atomic orbitals, and bond orders are Wiberg–Mayer indices in similar orbitals.", "spin_orbit_coupling": "Its shift is that of self-consistent two-component PBE0, in a triple-zeta basis with spin–orbit core potentials on heavy atoms. A light degenerate radical has its first-order lowering instead, and a free F, Cl or Br atom has its hydride's shift plus that lowering (an atom's from the DFT code's built-in PBE atom)."}, "check_against_measurements": "On 30 measured exchange enthalpies (nearly all the mean, per ligand, of replacing all of a centre's halides, methyls or hydrides with HF or water), ωB97M-V is off by a mean of 5 kJ/mol (11%), and passes the marks that were set beforehand. Its changes between like molecules are 19% off, and 58 of the 58 clear ones have the right sign. The other methods' mean errors are PBE0-D3(BJ) 15% on 32, r²SCAN-D4 10% on 32, ωB97M(2) 9.7%, CCSD(T) 7.6%. Cases that the two ωB97M functionals were probably fitted to don't count for those.", "check_of_the_search": "Of 139 random reactions that were searched again, with 2.5 times the effort and other random starts, 0 of 263 species and 2 of 32 saddles came out over 4 kJ/mol lower. The largest fall in a barrier was 41 kJ/mol (13%). The reaction enthalpies moved by a mean of 0.1 kJ/mol (0.04%). That leaves out 1 whose repeat hadn't ended.", "products_less_reactants": {"enthalpy_at_298_K_kJ_per_mol": {"ωB97M-V": -54.8, "PBE0-D3(BJ)": -39.7, "r²SCAN-D4": -54.2, "ωB97M(2)": -51.5, "CCSD(T)": -53.6}, "agreement": "The 5 values agree on its sign. They span 15 kJ/mol, or 28% of ωB97M-V's.", "its_parts_kJ_per_mol": {"ωB97M-V electronic energy": -48.0, "spin–orbit shift": 0.1, "PBE0-D3(BJ) zero-point energy": -5.4, "heating to 298 K": -1.6}, "PBE0-D3(BJ)_entropy_at_298_K_J_per_mol_K": 8, "ωB97M-V_Gibbs_energy_at_1_bar_kJ_per_mol": {"298 K": -57, "500 K": -59, "700 K": -61}, "D3(BJ)_dispersion's_part_of_PBE0's_value_kJ_per_mol": 5.6}, "barrier": {"path": "One step, in the reactant's spin, in which one molecule of the co-reactant binds to the centre, and passes a hydrogen to the leaving ligand's donor atom. No other mechanism was searched, and one may be faster. Any complex of the two reactants isn't calculated here. Where a Lewis acid meets a base such as NH3 or H2O, the barrier from their complex can be higher by 100 kJ/mol or more.", "search": "It's the lowest found in 16 tries with the learned potential OrbMol-v2, refined in PBE0-D3(BJ). It was followed downhill to both sides in PBE0-D3(BJ) too.", "check_against_measurements": "This kind of step is unchecked, as the check had no such case. A check on 9 measured activation energies (of β-hydride elimination from alkyls of B, Al and Ga, and of the decay of SiH4, Si2H6 and GeH4) missed its marks, as only 5 gave a saddle in PBE0. With ωB97M-V added for such saddles, 9 of the same cases give one, and ωB97M-V is off by a mean of 10 kJ/mol (6.3%), and most on Si2H6, whose saddle lies under its products. Its changes between like molecules are 83% off, and too few are clear for a verdict.", "from_the_separate_reactants_to_the_saddle_without_tunnelling": {"enthalpy_at_298_K_kJ_per_mol": {"ωB97M-V": 97.3, "PBE0-D3(BJ)": 96.0, "r²SCAN-D4": 86.9, "ωB97M(2)": 105.8, "CCSD(T)": 110.1}, "agreement": "The 5 values agree on its sign. They span 23 kJ/mol, or 24% of ωB97M-V's.", "its_parts_kJ_per_mol": {"ωB97M-V electronic energy": 100.6, "spin–orbit shift": 0.3, "PBE0-D3(BJ) zero-point energy": 1.2, "heating to 298 K": -4.8}, "PBE0-D3(BJ)_entropy_at_298_K_J_per_mol_K": -133, "ωB97M-V_Gibbs_energy_at_1_bar_kJ_per_mol": {"298 K": 137, "500 K": 165, "700 K": 192}, "D3(BJ)_dispersion's_part_of_PBE0's_value_kJ_per_mol": -3.9}, "saddle_in_PBE0-D3(BJ)": {"imaginary_wavenumber_cm⁻¹": 217, "breaking": [{"bond": "F–H", "length_Å": 1.015, "order": 0.5}, {"bond": "Si–I", "length_Å": 2.785, "order": 0.55}], "forming": [{"bond": "I–H", "length_Å": 2.083, "order": 0.32}, {"bond": "Si–F", "length_Å": 1.946, "order": 0.31}], "moving_hydrogen's_intrinsic_charge_e": 0.39, "centre's_intrinsic_charge_e": 0.72, "atoms_Å": "Si 0.000 0.000 0.000; H 1.277 -0.519 -0.500; H -0.054 1.332 0.623; I 0.455 -0.947 2.580; I -1.394 0.465 -1.987; F -1.016 -1.650 0.176; H -0.716 -1.862 1.121"}}, "rates": {"method": "Transition-state theory for this one path, with no tunnelling or recrossing, for a free precursor molecule in 100 Pa of the co-reactant. It's capped where the step or its reverse would outrun the collisions of hard spheres 5 Å across. Where the two bind by over about 90 kJ/mol, most of the precursor can be held as their complex, and reacts more slowly than this. It's the forward rate alone, in the high-pressure limit, so a small molecule at a reactor's pressure can be far slower, and a surface far faster. The rates aren't checked against measurements, and an error of 10 kJ/mol changes one 8-fold at 300 °C. The methods share their entropies, whose error can be tenfold too, and isn't in the spread.", "200 °C": {"log10_of_the_rate_per_s": {"ωB97M-V": -7.8, "PBE0-D3(BJ)": -7.6, "r²SCAN-D4": -6.6, "ωB97M(2)": -8.7, "CCSD(T)": -9.2}, "spread_across_methods_in_powers_of_ten": 2.6, "in_ωB97M-V": {"set_by": "the saddle", "ΔH_kJ_per_mol": 97, "log10_of_the_prefactor_of_exp(−ΔH/RT)_per_s": 2.9}}, "300 °C": {"log10_of_the_rate_per_s": {"ωB97M-V": -5.9, "PBE0-D3(BJ)": -5.7, "r²SCAN-D4": -4.9, "ωB97M(2)": -6.6, "CCSD(T)": -7.0}, "spread_across_methods_in_powers_of_ten": 2.1, "in_ωB97M-V": {"set_by": "the saddle", "ΔH_kJ_per_mol": 96, "log10_of_the_prefactor_of_exp(−ΔH/RT)_per_s": 2.9}}, "400 °C": {"log10_of_the_rate_per_s": {"ωB97M-V": -4.5, "PBE0-D3(BJ)": -4.4, "r²SCAN-D4": -3.7, "ωB97M(2)": -5.2, "CCSD(T)": -5.5}, "spread_across_methods_in_powers_of_ten": 1.8, "in_ωB97M-V": {"set_by": "the saddle", "ΔH_kJ_per_mol": 97, "log10_of_the_prefactor_of_exp(−ΔH/RT)_per_s": 3.0}}}, "species": [{"species": "SiH2I2", "name": "diiodosilane", "formula": "H2I2Si", "spin": "singlet", "starts_relaxed": {"by the learned potential": 16, "by DFT, until clearly higher": 3}, "in_PBE0-D3(BJ)": {"bonds_to_the_centre": [{"ligand": "H", "count": 2, "distances_Å": {"Si–H": 1.477}, "bond_order": 0.91, "relaxed_force_constant_N_per_m": 291, "ligand's_intrinsic_charge_e": -0.1}, {"ligand": "I", "count": 2, "distances_Å": {"Si–I": 2.431}, "bond_order": 1.0, "relaxed_force_constant_N_per_m": 188, "ligand's_intrinsic_charge_e": -0.15}], "angles_degrees": {"H–Si–H": [112], "H–Si–I": [108], "I–Si–I": [112]}, "centre's_charge_e": {"intrinsic": 0.5, "Bader": 2.46}, "dipole_moment_D": 0.81, "highest_filled_level_eV": -7.76, "orbital_gap_eV": 6.26, "zero_point_energy_kJ_per_mol": 49.0, "entropy_at_298_K_J_per_mol_K": 326, "strongest_harmonic_infrared_bands_[cm⁻¹,km/mol]": [[402, 82], [789, 325], [922, 105], [2246, 54], [2265, 41]], "atoms_Å": "Si 0.000 0.000 0.000; H 1.064 -0.823 -0.610; H 0.408 1.413 0.136; I -0.463 -0.875 2.220; I -1.961 -0.096 -1.434"}}, {"species": "HF", "name": "hydrogen fluoride", "formula": "HF", "smiles": "F", "spin": "singlet"}, {"species": "SiH2FI", "name": "fluoroiodosilane", "formula": "H2FISi", "spin": "singlet", "starts_relaxed": {"by the learned potential": 16, "by DFT, until clearly higher": 3}, "in_PBE0-D3(BJ)": {"bonds_to_the_centre": [{"ligand": "H", "count": 2, "distances_Å": {"Si–H": 1.475}, "bond_order": 0.91, "relaxed_force_constant_N_per_m": 294, "ligand's_intrinsic_charge_e": -0.13}, {"ligand": "F", "count": 1, "distances_Å": {"Si–F": 1.593}, "bond_order": 0.65, "relaxed_force_constant_N_per_m": 529, "ligand's_intrinsic_charge_e": -0.56}, {"ligand": "I", "count": 1, "distances_Å": {"Si–I": 2.423}, "bond_order": 1.03, "relaxed_force_constant_N_per_m": 197, "ligand's_intrinsic_charge_e": -0.17}], "angles_degrees": {"F–Si–H": [108], "F–Si–I": [109], "H–Si–H": [113], "H–Si–I": [109]}, "centre's_charge_e": {"intrinsic": 0.99, "Bader": 2.79}, "dipole_moment_D": 1.22, "highest_filled_level_eV": -7.98, "orbital_gap_eV": 7.24, "zero_point_energy_kJ_per_mol": 54.4, "entropy_at_298_K_J_per_mol_K": 301, "strongest_harmonic_infrared_bands_[cm⁻¹,km/mol]": [[862, 102], [890, 294], [948, 103], [2259, 65], [2276, 78]], "atoms_Å": "Si 0.000 0.000 0.000; H 0.407 -1.412 0.133; H 0.088 0.501 -1.385; F 0.963 0.883 0.911; I -2.282 0.238 0.780"}}, {"species": "HI", "name": "hydrogen iodide", "formula": "HI", "smiles": "I", "spin": "singlet"}], "run_times": ["search over shapes, conformers and spins, with the learned potential OrbMol-v2, 4 runs (2 to 5 atoms): 10 to 18 s each on 4 vCPUs (AMD EPYC, Intel Xeon).", "PBE0-D3(BJ) relaxations and vibrations, in the DFT code, 4 runs (2 to 5 atoms): 4 to 158 s each on 4 vCPUs (AMD EPYC).", "single points in four functionals, with PBE0's charges and bond orders, in the DFT code, 5 runs (2 to 7 atoms): 8 to 42 s each on 4 vCPUs (AMD EPYC).", "PBE0 single points without and with spin–orbit coupling, in the DFT code, 5 runs (2 to 7 atoms): 3 to 5 s each on 4 vCPUs (AMD EPYC).", "CCSD(T) in a triple-zeta basis, and MP2 in a quadruple-zeta one, in the DFT code, 2 runs (5 atoms): 7 to 12 s each on 8 vCPUs (AMD EPYC).", "CCSD(T) in a triple-zeta basis, and MP2 in a quadruple-zeta one, in the DFT code, 2 runs (2 atoms): 3 s each on 4 vCPUs (AMD EPYC).", "search for the saddle point, with the learned potential OrbMol-v2 (7 atoms): 64 s on 4 vCPUs (Intel Xeon).", "PBE0-D3(BJ) saddle search and vibrations, in the DFT code (7 atoms): 391 s on 4 vCPUs (AMD EPYC).", "CCSD(T) in a triple-zeta basis, and MP2 in a quadruple-zeta one, in the DFT code (7 atoms): 18 s on 16 vCPUs (AMD EPYC)."]}